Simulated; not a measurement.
{"formula": "Bi5Cu2O12", "space_group": "C2/m", "property": "band gap", "method": {"name": "HSE06, without phonons or spin–orbit coupling", "program": "dft", "known_error": "In our tests HSE06 and r²SCAN disagreed on which magnets are half-metals, as on Co₂MnSi and Co₂FeSi, and we have no test of one spin's gap against measurement."}, "notes": ["HSE06 exaggerates a metal's splitting of the spins, and can make a half-metal of one that really has no such gap, or no moments.", "The calculation keeps the crystal's symmetry, so it could miss a gap that needs orbitals or charges to order, or atoms to pair.", "The remaining notes are on the crystal's structure and ground state.", "r²SCAN binds monovalent Cu in oxides too weakly against divalent Cu and the metal, by about 0.1 eV for each Cu atom in our test against measurement. So it makes Cu₂O unstable against CuO and Cu, though the real one is stable.", "Without a U, r²SCAN can turn an insulating oxide or halide with moments into a metal.", "r²SCAN can give a metal moments that are too large, or that the real one lacks, and can choose the wrong order."], "values": {"band_gap_eV": 0.0, "gap_of_one_spin_eV": 2.01}, "structure": {"cell": {"a": 12.518, "b": 6.038, "c": 7.056, "beta": 107.5}, "sites": [["Bi", "2a", 0, 0, 0], ["Bi", "4i", 0.3139, 0, 0.6587], ["Bi", "4i", 0.3161, 0, 0.1503], ["Cu", "4h", 0, 0.2401, 0.5], ["O", "4i", 0.0011, 0, 0.6924], ["O", "4i", 0.5007, 0, 0.6856], ["O", "8j", 0.1314, 0.2384, 0.0696], ["O", "8j", 0.1645, 0.2676, 0.5869]], "relaxed_in": "r²SCAN", "starting_structure": "a calculated one from the Alexandria database"}, "ground_state": {"method": "r²SCAN", "program": "dft", "energy_above_hull_meV_per_atom": 84, "band_gap_eV": 0.0, "band_gap_with_spin_orbit_eV": 0.0, "magnetic_order": "ferromagnetic"}, "notes_on_the_results": {"notes": ["The valence and conduction bands overlap, by at least 0.48 eV.", "It is a half-metal in HSE06: the majority spin has a gap of 2.01 eV, with the Fermi level about 0.4 eV above the gap's lower edge.", "In r²SCAN it is a half-metal too."]}, "run_times": {"this_property": ["HSE06 single point with band energies, 2 runs (19 atoms, 60 k-points, bands at 13 k-points, spin-polarised): 11 to 14 min each on 16 vCPUs (AMD EPYC).", "PBEsol+U single point, 6 runs (19 atoms, 12 k-points, spin-polarised): 7 to 14 s each on 4 vCPUs, summing to 53 s.", "PBEsol+U search for the lowest filling of the orbitals (19 atoms, 12 k-points, spin-polarised, light settings): 47 s on 4 vCPUs (AMD EPYC).", "Together these used 6.8 vCPU-hours."]}}